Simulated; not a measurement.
{"formula": "LiSrMnCl6", "space_group": "C2", "property": "Bader charges", "method": {"name": "r²SCAN+U+rVV10 (U = 1.7 eV on Mn), with Bader's analysis of the density", "program": "our DFT code", "known_error": "In our tests on over 100 crystals, our DFT code's and VASP's mean charges of an element differed by 0.01 e in the median, and by about 0.3 e at most, in perchlorates, where our DFT code's match a calculation with all the electrons."}, "notes": ["Sites are numbered by element in the order of the structure's list, and are given only where an element's atoms differ by 0.05 e or more.", "A Bader charge is not an oxidation state: in a salt it's usually smaller, and in an alloy it also counts how the atoms share the space.", "Our own script averages the atoms' charges, and gives any maximum of the density on a bond between two like atoms of a non-metal or metalloid to those atoms.", "The remaining notes are on the crystal's structure and ground state.", "In our tests on five chlorides and bromides, the gap in r²SCAN with a U was up to 1.5 eV too narrow.", "r²SCAN+U+rVV10 can choose the wrong magnetic order, or give one to a crystal that really has none.", "With a U, an order of the d orbitals can distort a crystal far more than it really does."], "caution": "The crystal's structure or ground state is in some doubt; see the notes after the results.", "values": {"mean_charges_e": {"Li": 0.91, "Sr": 1.65, "Mn": 1.63, "Cl": -0.7}, "charges_of_unlike_sites_e": {"Cl1": -0.65, "Cl2": -0.66, "Cl3": -0.78}, "mean_basin_volumes_Å3": {"Li": 3.5, "Sr": 19.2, "Mn": 9.5, "Cl": 30.9}}, "structure": {"cell": {"a": 6.61, "b": 10.651, "c": 6.204, "beta": 92.86}, "sites": [["Li", "2a", 0, 0, 0], ["Sr", "2b", 0, 0.3171, 0.5], ["Mn", "2a", 0, 0.6537, 0], ["Cl", "4c", 0.129, 0.813, 0.2229], ["Cl", "4c", 0.1707, 0.5045, 0.2128], ["Cl", "4c", 0.1908, 0.1397, 0.2371]], "relaxed_in": "r²SCAN+U+rVV10 (U = 1.7 eV on Mn)", "starting_structure": "a calculated one from the Alexandria database"}, "ground_state": {"method": "r²SCAN+U+rVV10", "program": "our DFT code", "energy_above_hull_meV_per_atom": 49, "magnetic_order": "ferromagnetic", "kind_of_order_is_decided_in_this_method": false}, "notes_on_the_results": {"notes": ["The remaining notes are on the crystal's structure and ground state.", "The crystal's relaxation began in space group P312 with 9 atoms in the primitive cell, and didn't keep that symmetry.", "The magnetic order is undecided, since the lowest states are too close to rank with confidence.", "The gap depends on the order: in r²SCAN+U+rVV10 and on the same k-points, another state, with opposed spins and no net moment, has a gap that is 0.14 eV wider."]}, "run_times": {"this_property": ["Our DFT code, r²SCAN+U+rVV10 single point with Bader charges (9 atoms, 192 k-points, spin-polarised): 74 s on 16 vCPUs (Intel Xeon)."]}}